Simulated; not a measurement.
{"formula": "MnCo4Sn6", "space_group": "Cm", "property": "Bader charges", "method": {"name": "r²SCAN, with Bader's analysis of the density", "program": "our DFT code", "known_error": "In our tests on over 100 crystals, our DFT code's and VASP's mean charges of an element differed by 0.01 e in the median, and by about 0.3 e at most, in perchlorates, where our DFT code's match a calculation with all the electrons."}, "notes": ["Sites are numbered by element in the order of the structure's list, and are given only where an element's atoms differ by 0.05 e or more.", "A Bader charge is not an oxidation state: in a salt it's usually smaller, and in an alloy it also counts how the atoms share the space.", "Our own script averages the atoms' charges, and gives any maximum of the density on a bond between two like atoms of a non-metal or metalloid to those atoms.", "Electrons between the atoms, as in an electride, count as an atom's unless the density has a maximum there.", "The values leave out spin–orbit coupling.", "The remaining notes are on the crystal's structure and ground state.", "r²SCAN puts the magnetic metals Cr, Fe and Co too low in energy beside many of their compounds, so one that has been made can seem unstable, most of all where that element is among its competing phases. r²SCAN puts grey tin, the reference for Sn, about 0.1 eV per atom too far below white tin, the metal (against the real difference in Mehl et al., arXiv:2010.07168). So a metal's formation energy can be about 0.1 eV too high for each Sn atom, as our fit to measured intermetallics also finds, with a wide scatter. That changes its energy above the hull only where elemental Sn is a competing phase.", "r²SCAN can give a metal moments that are too large, or that the real one lacks, and can choose the wrong order."], "caution": "The crystal's structure or ground state is in some doubt; see the notes after the results.", "values": {"mean_charges_e": {"Mn": 0.71, "Co": -0.48, "Sn": 0.2}, "charges_of_unlike_sites_e": {"Sn1": 0.2, "Sn2": 0.18, "Sn3": 0.24, "Sn4": 0.18}, "mean_basin_volumes_Å3": {"Mn": 15.7, "Co": 14.0, "Sn": 21.5}}, "structure": {"cell": {"a": 9.311, "b": 9.24, "c": 6.584, "beta": 134.96}, "sites": [["Mn", "2a", 0, 0, 0], ["Co", "2a", 0.2175, 0, 0.854], ["Co", "2a", 0.558, 0, 0.845], ["Co", "4b", 0.0366, 0.3264, 0.1372], ["Sn", "2a", 0.5206, 0, 0.433], ["Sn", "2a", 0.8451, 0, 0.4244], ["Sn", "4b", 0.2176, 0.2544, 0.9938], ["Sn", "4b", 0.2456, 0.1656, 0.5608]], "relaxed_in": "r²SCAN", "starting_structure": "a calculated one from the Alexandria database"}, "ground_state": {"method": "r²SCAN", "program": "our DFT code", "energy_above_hull_meV_per_atom": 124, "magnetic_order": "antiferromagnetic", "kind_of_order_is_decided_in_this_method": false}, "notes_on_the_results": {"notes": ["The remaining notes are on the crystal's structure and ground state.", "The magnetic order is undecided, since the lowest states are too close to rank with confidence."]}, "run_times": {"this_property": ["Our DFT code, r²SCAN single point with Bader charges (22 atoms, 216 k-points, spin-polarised): 3.6 min on 16 vCPUs (AMD EPYC)."]}}